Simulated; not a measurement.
{"formula": "LaUO2(CN2)", "space_group": "Cm", "property": "effective masses", "method": {"name": "r²SCAN without spin–orbit coupling or phonons, as the bare bands' conductivity masses, averaged over each edge's carriers at 300 K", "program": "The DFT code and BoltzTraP2 26.3.1", "known_error": "We have no test on magnets or on bands as narrow as its holes', whose masses depend strongly on the functional, and whose real carriers often hop as small polarons."}, "notes": ["A carrier's mass is the harmonic mean over directions.", "The distance to the next band is the least at one k-point, among the states within 0.1 eV of the edge.", "The moments are held in their order, which a real crystal may have lost at 300 K. Another order, even of nearly the same energy, can halve or double a heavy mass.", "Values are capped at 50 mₑ. A heavier mass is only rough, and the interpolation's noise can make it far too light.", "In reality an actinide's 5f bands are much changed by spin–orbit coupling and by correlation, which are left out, so the figures for any edge that is made of them are only a rough guide.", "The remaining notes are on the crystal's structure and ground state.", "A partly filled 5f shell has several states in r²SCAN, and a calculation can end in one that is up to 0.1 eV per atom above the lowest, with another gap and another ranking of the magnetic orders. An order of the 5f electrons can distort a crystal far more here than it really does: in our tests it strained a cubic one by 3.5%.", "The ground state's moments on uranium are the spins alone, without the orbital moments that spin–orbit coupling brings. The real moments on uranium, and their order, may be quite different, or they may vanish.", "r²SCAN puts the filled 5f levels of uranium too high and the empty ones too low, so the real gap may be much wider than r²SCAN's.", "With spin–orbit coupling a gap in r²SCAN is usually too narrow, so it needn't be nearer the real one than the gap without.", "r²SCAN can choose the wrong magnetic order, or give one to a crystal that really has none."], "caution": "Some of these results are doubtful; see the notes after them.", "values": {"electron_mass_mₑ": 1.9, "electron_masses_by_direction_mₑ": {"along a": 1.1, "along b": 1.6, "normal to the ab plane": 37}, "electron_density_of_states_mass_mₑ": 5.4, "effective_density_of_conduction_states_at_300_K_per_cm3": 3.1e+20, "distance_to_the_next_conduction_band_of_its_spin_eV": 0.1, "hole_mass_mₑ": 19, "hole_masses_by_direction_mₑ": {"along b": 10, "at 4° from c": 23, "at 4° from the normal to the bc plane": "over 50"}, "hole_density_of_states_mass_mₑ": 16, "effective_density_of_valence_states_at_300_K_per_cm3": 1.6e+21, "distance_to_the_next_valence_band_of_its_spin_eV": 0.01}, "structure": {"cell": {"a": 6.871, "b": 3.956, "c": 8.293, "beta": 92.4}, "sites": [["La", "2a", 0, 0, 0], ["U", "2a", 0.344, 0, 0.3628], ["C", "2a", 0.6837, 0, 0.6832], ["O", "2a", 0.0185, 0, 0.2945], ["O", "2a", 0.3375, 0, 0.0875], ["N", "2a", 0.6541, 0, 0.8288], ["N", "2a", 0.7137, 0, 0.5383]], "relaxed_in": "r²SCAN", "starting_structure": "a calculated one from the Open Quantum Materials Database"}, "ground_state": {"method": "r²SCAN", "program": "dft", "energy_above_hull_meV_per_atom": 178, "magnetic_order": "antiferromagnetic"}, "notes_on_the_results": {"notes": ["Holes: 10.1 mₑ along b, 23.2 at 4° from c and 71 at 4° from the normal to the bc plane, with a harmonic mean of 19.2. Their density-of-states mass, with all bands and valleys, is 16.2 mₑ. At the edge's own wavevector, the next band of its spin lies 0.18 eV lower. Among the states within 0.1 eV of the edge, that vertical distance falls to about 0.01 eV.", "The gap of these bands, 0.65 eV, is well under HSE06's, 1.51, so their edges may be other states than the real ones, or have other shapes.", "The magnetic cell is twice as large as the crystal's primitive cell. That folds the bands, so the next band can be the same one, brought from another wavevector.", "The remaining notes are on the crystal's structure and ground state.", "The crystal's relaxation began in space group P3m1 with 7 atoms in the primitive cell, and didn't keep that symmetry."]}, "run_times": {"this_property": ["r²SCAN single point with band energies, 6 runs (14 atoms, 168 k-points, spin-polarised): from 19 s (bands at 2 k-points) to 1.9 min (bands at 282 k-points) on 16 vCPUs, summing to 6.0 min.", "BoltzTraP2, band interpolation and Boltzmann transport (14 atoms, 10 bands, 574 irreducible k-points): 8 s on 4 vCPUs (AMD EPYC).", "Together these used 96 vCPU-minutes."]}}